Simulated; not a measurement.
{"property": "binding energies and charge levels of a defect pair", "host": "bulk 2H-WSe₂", "formula": "WSe2", "space_group": "P6_3/mmc", "defect": "Cl on a site of Se next to Re on a site of W", "symbol": "Cl_Se–Re_W", "method": "The defects' values and the gaps are calculated by DFT, and not measured. The main ones are the hybrid HSE06's, with r²SCAN's beside them where those were obtained. The program is the DFT code, a plane-wave PAW code, at 420 eV, with one mean-value k-point in each supercell. In every functional the cell is held at the measured lattice, and the host's sites and the distances between them are r²SCAN's. At each charge r²SCAN relaxed many starts in the small cell (sites, bonds made or broken, spins and random moves), and the best of those in the main cell. HSE06 then relaxed the best few at the charges that might be stable, with further starts where a carrier might settle on one atom. Charged cells have Kumagai and Oba's correction (Phys. Rev. B 89, 195205), by our own code, with the static permittivity. Band edges are the perfect crystal's in the same functional, a hybrid's from a coarse mesh plus r²SCAN's change to a fine one, and they aren't shifted to the measured gap. As a check of the size, r²SCAN's lowest structures were relaxed again in the large cell. There is no spin–orbit coupling, dispersion term or vibrational energy. Each run's spin is collinear and fixed. Open shells with no net spin were tried only on dangling bonds in a covalent crystal, or where some moments had turned over by themselves. Holes on separate anions were mostly tried only with parallel spins, so their net spin is undecided.", "known_error": "Against 60 measured levels of pairs, most of them in Si and none a deep one in an oxide, this method's HSE06 missed by 0.09 eV on average and by at most 0.42, so close levels or spins may be in the wrong order, and 14 of the 60 came out metastable or at or beyond a band's edge. Against 18 measured binding energies HSE06 missed by 0.21 eV on average and by at most 0.74, nearly always binding too strongly. Other functionals' values weren't checked against measurements. Levels in wide-gap oxides and nitrides are probably less sure, since they move with the share of exact exchange. The large cell moved about 95% of r²SCAN's levels and bindings by 0.09 eV or less, though it tends to move a layered host's further. Searching 61 defects again, with three times the random moves, found a lower state in HSE06 for 5 of them, by 0.2 to 0.5 eV, and at 7 of 183 stable charges.", "definitions": "The two parts are nearest neighbours of their kinds of site, and an interstitial lies beside its partner or on an atom beside it. A binding energy is the separate parts' energy less the pair's, so it's positive where they attract. At a fixed charge the parts share it in the cheapest way that their counted states allow, which may leave a hole (h⁺) or an electron (e⁻) to the crystal. At a given Fermi level each has its own stable charge, and electrons come and go at that level. A neutral defect is the lowest of its neutral state and its charged ones with their carriers given to the crystal, at the band's edge or self-trapped. Each charge has the lowest sites, shape and spin that were found for it, so a level may join states on unlike sites. Levels are thermodynamic. Stable charges, structures and unlabelled values are HSE06's. A level at or just beyond an edge is of a localised state, and may lie inside the real gap, above all where HSE06's is too narrow. Another functional's values are for the same charges, from its own valence band, and may lie outside its own gap. They're left out where no such state was obtained in it, or its lowest isn't counted. A state isn't counted if a carrier has over 30% of its weight spread on the far half of the atoms, so shallow, hydrogen-like levels are missing, and such a donor or acceptor shows as charged across the gap. Nor is one in which the host breaks down at an extreme charge, by joining its anions with more holes than the parts bring or by further atoms leaving their sites, though most that have a milder charge's shape do count, as do most pairs with v_O at +2. Such states weren't searched in full. A state's energy is its cell's less the perfect cell's, with its electrons exchanged at the valence band's top and no reservoir for its atoms. Its nearest atoms are in Å from its middle. An atom's moment is the spin in its share of the cell, which can be a neighbour's dangling bond's. A small v is a vacancy.", "notes_with_values_in_HSE06_unless_they_name_another_method": ["Some of these results are doubtful; see the notes after them."], "band_gap_eV": {"HSE06": 1.45, "r2SCAN": 1.1}, "binding_energies": {"at_fixed_charge": [{"reaction": "Cl_Se(+1) + Re_W(+1) → Cl_Se–Re_W(+2)", "binding_eV": {"HSE06": -0.66, "r2SCAN": -0.64, "r2SCAN_in_the_large_cell": -0.61}}, {"reaction": "Cl_Se(+1) + Re_W(0) → Cl_Se–Re_W(+1)", "binding_eV": {"HSE06": 0.2, "r2SCAN": 0.19, "r2SCAN_in_the_large_cell": 0.2}}, {"reaction": "Cl_Se(0) + Re_W(0) → Cl_Se–Re_W(0)", "binding_eV": {"HSE06": 0.74}}], "by_fermi_level_in_HSE06": [{"fermi_level": "the valence band's top", "reaction": "Cl_Se(+1) + Re_W(+1) → Cl_Se–Re_W(+2)", "binding_eV": {"HSE06": -0.66}}, {"fermi_level": "mid-gap", "reaction": "Cl_Se(+1) + Re_W(+1) + 2 e⁻ → Cl_Se–Re_W(0)", "binding_eV": {"HSE06": -0.15}}, {"fermi_level": "the conduction band's bottom", "reaction": "Cl_Se(0) + Re_W(-1) → Cl_Se–Re_W(0) + e⁻", "binding_eV": {"HSE06": 0.7}}], "between_neutral_defects_in_HSE06": {"binding_eV": {"HSE06": 0.74}, "with_their_carriers_in_the_crystal": []}, "further_apart_in_r2SCAN": {"charge": 2, "about": "Some pairings beyond nearest neighbours, on the nearest pair's kinds of site, each relaxed once at its spin, with no search. A negative energy means that it's bound more strongly.", "pairings": [{"sites_apart_Å": 4.14, "energy_above_the_nearest_pair_eV": {"r2SCAN": -0.28}}, {"sites_apart_Å": 4.81, "energy_above_the_nearest_pair_eV": {"r2SCAN": -0.58}}, {"sites_apart_Å": 5.28, "energy_above_the_nearest_pair_eV": {"r2SCAN": -0.3}}, {"sites_apart_Å": 5.28, "energy_above_the_nearest_pair_eV": {"r2SCAN": -0.28}}]}}, "stable_charges_in_HSE06": [2, 1, 0], "charge_transition_levels": [{"transition": "(+2/+1)", "above_valence_band_eV": {"HSE06": 0.23, "r2SCAN": 0.09, "r2SCAN_in_the_large_cell": 0.13}, "below_conduction_band_in_HSE06_eV": 1.22}, {"transition": "(+1/0)", "above_valence_band_eV": {"HSE06": 0.71, "r2SCAN": 0.57, "r2SCAN_in_the_large_cell": 0.59}, "below_conduction_band_in_HSE06_eV": 0.74}], "levels_at_or_just_beyond_an_edge_in_HSE06": [{"transition": "(0/-1)", "above_valence_band_eV": {"HSE06": 1.55, "r2SCAN": 1.25, "r2SCAN_in_the_large_cell": 1.25}, "below_conduction_band_in_HSE06_eV": -0.1}], "parts_alone": {"Cl_Se": {"stable_charges_in_HSE06": [1, 0], "charge_transition_levels": [{"transition": "(+1/0)", "above_valence_band_eV": {"HSE06": 1.25}, "below_conduction_band_in_HSE06_eV": 0.2}], "levels_at_or_just_beyond_an_edge_in_HSE06": [{"transition": "(0/-1)", "above_valence_band_eV": {"HSE06": 1.5}, "below_conduction_band_in_HSE06_eV": -0.05}]}, "Re_W": {"stable_charges_in_HSE06": [1, 0, -1], "charge_transition_levels": [{"transition": "(+1/0)", "above_valence_band_eV": {"HSE06": 1.09, "r2SCAN": 0.91, "r2SCAN_in_the_large_cell": 0.94}, "below_conduction_band_in_HSE06_eV": 0.36}, {"transition": "(0/-1)", "above_valence_band_eV": {"HSE06": 1.41, "r2SCAN": 1.17, "r2SCAN_in_the_large_cell": 1.18}, "below_conduction_band_in_HSE06_eV": 0.04}]}}, "states": [{"method": "HSE06", "charge": 2, "stable_for_fermi_levels_eV": [0.0, 0.23], "net_spin_μB": 0, "structure": "One Re lies on a 6-fold site of W, with 1 Cl at 2.42 Å and 5 Se at 2.49 to 2.50 Å. One Cl lies on a 3-fold site of Se, with 1 Re at 2.42 Å and 2 W at 2.45 Å. Those two atoms are 2.42 Å apart.", "energy_eV": {"HSE06": 3908.367}, "of_which_Kumagai_Oba_correction_eV": 0.443, "nearest_atoms": ["Re -0.81 -0.47 -0.76", "Cl 0.81 0.47 0.76", "W 2.47 -0.47 -0.77", "W 0.83 2.38 -0.77", "Se -0.83 -2.34 -2.41", "Se -2.44 0.45 -2.41", "Se -2.45 0.46 0.89", "Se -0.82 -2.35 0.88", "Se 0.81 0.47 -2.41", "W -2.44 2.35 -0.77", "W 0.82 -3.29 -0.77", "Se 2.46 -2.36 0.89", "Se -0.81 3.31 0.89", "W -4.10 -0.47 -0.76", "W -2.46 -3.31 -0.76", "Se 2.47 3.32 0.90", "Se 4.10 0.48 0.90"]}, {"method": "HSE06", "charge": 1, "stable_for_fermi_levels_eV": [0.23, 0.71], "net_spin_μB": 1, "structure": "One Re lies on a 6-fold site of W, with 5 Se at 2.46 to 2.50 Å and 1 Cl at 2.83 Å. One Cl lies on a 3-fold site of Se, with 2 W at 2.46 Å, 1 Re at 2.83 Å and 2 Se at 3.14 Å. Those two atoms are 2.83 Å apart. Its largest moments, in μB, are 0.78 on Re and 0.12 on Cl.", "energy_eV": {"HSE06": 3908.597}, "of_which_Kumagai_Oba_correction_eV": 0.088, "nearest_atoms": ["Re -0.94 -0.54 -0.91", "Cl 0.94 0.54 0.91", "W 2.42 -0.49 -0.77", "W 0.79 2.34 -0.77", "Se -2.53 0.46 -2.50", "Se -0.87 -2.42 -2.50", "Se 0.75 0.44 -2.41", "Se -2.46 0.43 0.82", "Se -0.86 -2.35 0.82", "Se 4.08 0.45 0.87", "Se 2.43 3.31 0.87", "W -4.15 -0.49 -0.82", "W -2.50 -3.35 -0.82", "W -2.49 2.33 -0.80", "W 0.78 -3.32 -0.80", "Se -0.86 3.28 0.87", "Se 2.41 -2.39 0.87"]}, {"method": "HSE06", "charge": 0, "stable_for_fermi_levels_eV": [0.71, 1.45], "net_spin_μB": 0, "structure": "One Re lies on a 6-fold site of W, with 5 Se at 2.44 to 2.49 Å. One Cl lies 0.39 Å from a 3-fold site of Se, with 2 W at 2.48 Å, 2 Se at 3.04 Å and 1 Re at 3.15 Å. Those two atoms are 3.15 Å apart.", "energy_eV": {"HSE06": 3909.309}, "of_which_Kumagai_Oba_correction_eV": 0, "nearest_atoms": ["Re -1.03 -0.60 -1.03", "Cl 1.03 0.60 1.03", "Se 0.70 0.41 -2.43", "Se -0.90 -2.49 -2.56", "Se -2.61 0.47 -2.56", "W 0.75 2.28 -0.76", "W 2.35 -0.49 -0.76", "Se -0.90 -2.33 0.75", "Se -2.47 0.38 0.75", "Se 4.06 0.43 0.85", "Se 2.40 3.30 0.85", "W -2.53 -3.37 -0.87", "W -4.19 -0.51 -0.87", "W 0.73 -3.36 -0.83", "W -2.54 2.31 -0.83", "Se -0.92 3.25 0.85", "Se 2.35 -2.42 0.85", "Se 2.37 -0.52 4.01", "Se 0.73 2.32 4.01"]}, {"method": "HSE06", "charge": -1, "stable_for_fermi_levels_eV": null, "net_spin_μB": 1, "structure": "One Cl lies 0.30 Å from a 3-fold site of Se, with 2 W at 2.48 to 2.49 Å, 2 Se at 3.08 to 3.09 Å and 1 Re at 3.17 Å. One Re lies 0.40 Å from a 6-fold site of W, with 5 Se at 2.41 to 2.55 Å and 2 W at 2.97 to 3.10 Å. Those two atoms are 3.17 Å apart. Its largest moments, in μB, are 0.58 on Re and 0.17 on W.", "energy_eV": {"HSE06": 3910.856}, "of_which_Kumagai_Oba_correction_eV": 0.172}, {"method": "HSE06", "charge": -2, "stable_for_fermi_levels_eV": null, "net_spin_μB": 0, "structure": "One Cl lies 0.53 Å from a 3-fold site of Se, with 2 W at 2.51 Å and 2 Se at 3.07 to 3.08 Å. One Re lies on a 6-fold site of W, with 5 Se at 2.45 to 2.51 Å and 2 W at 3.12 Å. Those two atoms are 3.27 Å apart. Of the host's other atoms, these have drawn together: W–W from 3.28 to 2.70 Å.", "energy_eV": {"HSE06": 3912.498}, "of_which_Kumagai_Oba_correction_eV": 0.556}], "search": {"charges_tried": [-4, -3, -2, -1, 0, 1, 2, 3, 4], "r2SCAN_relaxations_in_the_small_cell": 417, "r2SCAN_relaxations_in_the_main_cell": 31, "HSE06_relaxations": 9}, "host_crystal": {"lattice": "measured (Schutte et al., Journal of Solid State Chemistry, 1987, doi:10.1016/0022-4596(87)90057-0), with the atoms relaxed in r²SCAN", "primitive_cell_Å": ["3.2820 0.0000 0.0000", "-1.6410 2.8423 0.0000", "0.0000 0.0000 12.9600"], "atoms_Å": ["W 0.0000 1.8949 3.2400", "W 1.6410 0.9474 9.7200", "Se 0.0000 1.8949 8.0526", "Se 1.6410 0.9474 4.9074", "Se 1.6410 0.9474 1.5726", "Se 0.0000 1.8949 11.3874"], "static_permittivity_in_r2SCAN_xx_yy_zz": [14.7, 14.7, 6.8], "supercells": {"small": {"atoms": 72, "nearest_image_Å": 11.4}, "main": {"atoms": 120, "nearest_image_Å": 13.1, "matrix": [[0, -4, 0], [1, 0, 1], [-5, -3, 0]], "k_point": [0.23, 0.27, 0.25]}, "large": {"atoms": 240, "nearest_image_Å": 18.3}}}, "notes_on_the_results": {"notes_with_values_in_HSE06_unless_they_name_another_method": ["HSE06's donor level of Re_W is probably too deep, since a review's effective-mass estimate (Krasheninnikov and others, Beilstein J. Nanotechnol. 17, 454) is 0.1 to 0.2 eV for the ionisation of such dopants in bulk crystals like MoS₂."]}, "run_times": ["search of many r²SCAN relaxations, four at a time, in the small cell, 13 runs (72 atoms): 1,494 to 3,640 s each on 16 vCPUs (AMD EPYC).", "r²SCAN relaxation, in the main cell, 38 runs: 88 to 497 s each on 8 vCPUs (AMD EPYC).", "HSE06 band edges, in the primitive cell (6 atoms): 15 s on 32 vCPUs (AMD EPYC).", "r²SCAN band edges, in the primitive cell, 2 runs (6 atoms): 6 to 10 s each on 32 vCPUs (AMD EPYC).", "HSE06 relaxation, in the main cell, 10 runs: 8 to 26 s each on one H100.", "r²SCAN relaxation, in the large cell, 6 runs: 6 to 15 s each on one H100."]}